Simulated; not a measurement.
{"formula": "Y4Ga5Ge2", "space_group": "P2/m", "property": "Bader charges", "method": {"name": "r²SCAN, with Bader's analysis of the density", "program": "our DFT code", "known_error": "In our tests on over 100 crystals, our DFT code's and VASP's mean charges of an element differed by 0.01 e in the median, and by about 0.3 e at most, in perchlorates, where our DFT code's match a calculation with all the electrons."}, "notes": ["Sites are numbered by element in the order of the structure's list, and are given only where an element's atoms differ by 0.05 e or more.", "A Bader charge is not an oxidation state: in a salt it's usually smaller, and in an alloy it also counts how the atoms share the space.", "Our own script averages the atoms' charges, and gives any maximum of the density on a bond between two like atoms of a non-metal or metalloid to those atoms.", "Electrons between the atoms, as in an electride, count as an atom's unless the density has a maximum there."], "structure": {"cell": {"a": 6.951, "b": 4.267, "c": 7.964, "beta": 90.55}, "sites": [["Y", "2m", 0.2539, 0, 0.6106], ["Y", "2m", 0.2765, 0, 0.1336], ["Ga", "1b", 0, 0.5, 0], ["Ga", "2n", 0.0492, 0.5, 0.3404], ["Ga", "2n", 0.3699, 0.5, 0.882], ["Ge", "2n", 0.4134, 0.5, 0.3665]], "relaxed_in": "r²SCAN", "starting_structure": "a calculated one from the Alexandria database"}, "values": {"mean_charges_e": {"Y": 1.6, "Ga": -0.81, "Ge": -1.18}, "charges_of_unlike_sites_e": {"Ga1": -0.7, "Ga2": -0.8, "Ga3": -0.86}, "mean_basin_volumes_Å3": {"Y": 16.8, "Ga": 24.2, "Ge": 24.0}}, "ground_state": {"method": "r²SCAN", "program": "our DFT code", "energy_above_hull_meV_per_atom": 91, "magnetic_order": "none"}, "run_times": {"this_property": ["Our DFT code, r²SCAN single point with Bader charges (11 atoms, 378 k-points): 15 s on 16 vCPUs (AMD EPYC)."]}}